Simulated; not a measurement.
{"formula": "Ba6Sn2P", "space_group": "P2_1/c", "property": "magnetic ground state among collinear orders", "method": {"name": "r²SCAN", "program": "dft", "known_error": "On insulators without a U in our tests, it told rightly whether a magnet has a net moment or is an antiferromagnet in 124 of 135, missed measured ordered moments by 0.4 μB on average, and gave an order to 9 of 22 that really have none. Its competing phases and elements may have used any of our builds. Put on one zero, their energies agreed within 0.13 meV per atom in nine of ten, but about one magnetic run in fifty ended in another state."}, "notes": ["The moments are spins alone, and a site's is that within a sphere whose radius is about 0.4 of its atom's shortest bond.", "A label such as Ba1 counts that element's sites, in the structure's order.", "The values leave out spin–orbit coupling."], "caution": "Some of these results are doubtful; see the notes after them.", "structure": {"cell": {"a": 8.094, "b": 8.958, "c": 14.214, "beta": 124.48}, "sites": [["Ba", "4e", 0.1412, 0.0397, 0.2501], ["Ba", "4e", 0.2302, 0.6945, 0.0552], ["Ba", "4e", 0.3739, 0.1777, 0.0614], ["Sn", "4e", 0.2729, 0.085, 0.7461], ["P", "2a", 0, 0, 0]], "relaxed_in": "r²SCAN", "starting_structure": "a calculated one from the Alexandria database"}, "values": {"magnetic_order": "antiferromagnetic", "kind_of_order_is_decided_in_this_method": true, "net_moment_μB_per_formula_unit": 0.0, "site_moments_μB": {"Ba1": [0.02, -0.02], "Ba2": [0.02, -0.02], "Ba3": [0.02, -0.02], "Sn": [0.01, -0.01], "P": [0.01, -0.01]}, "list_of_orders": [{"order": "the ground state's order (spins opposed in half of the Ba1–Ba3 pairs at 4.24 Å, all of the Ba2–Ba3 pairs at 4.33 Å, none at 4.47 Å, 1/4 at 4.50 Å and none of the bridged Ba1–Ba1 pairs at 6.16 Å)", "energy_meV_per_magnetic_atom": -1.4}, {"order": "spins opposed in all of the Ba1–Sn pairs at 3.54 Å, half of the Ba1–Ba3 pairs at 4.24 Å, none of the Ba2–Ba3 pairs at 4.33 Å, all at 4.47 Å, 1/4 at 4.50 Å and none of the bridged Ba1–Ba1 pairs at 6.16 Å", "energy_meV_per_magnetic_atom": -1.3}, {"order": "spins opposed in all of the Ba1–Sn pairs at 3.54 Å, half of the Ba1–Ba3 pairs at 4.24 Å, none of the Ba2–Ba3 pairs at 4.33 Å, all at 4.47 Å, 1/4 at 4.50 Å and all of the bridged Ba1–Ba1 pairs at 6.16 Å", "energy_meV_per_magnetic_atom": -1.0}, {"order": "parallel spins", "energy_meV_per_magnetic_atom": 0}]}, "ground_state": {"method": "r²SCAN", "program": "dft", "energy_above_hull_meV_per_atom": 40}, "notes_on_the_results": {"notes": ["By their coarse meshes of k-points, the list's energies can be several meV off.", "Spins are opposed in half of the Ba1–Ba3 pairs at 4.24 Å and in half of the Ba1–Ba2 pairs at 4.33 Å. Each spin is spread over several atoms or lies between them. The spin density's absolute value adds up to 0.99 μB per formula unit, and the moments within atomic spheres, without their signs, to 0.15. The state that counts as parallel spins has a net moment of 1.00 μB per formula unit.", "This is the lowest state found from 28 collinear starts. The list's distances and energies, per Ba, are from rougher runs with fewer k-points, on the structure relaxed from parallel spins. With the full k-points, and relaxed only where that promised a gain, this state lies 0.4 meV per Ba below parallel spins. Relaxing this order promised next to no gain, so its structure is the one to which the parallel start relaxed. Most of the moment lies outside the spheres of the atoms that count as magnetic, so these energies aren't couplings between those atoms' spins. The list leaves out the starts that lost their opposed spins, or that were compared only on other k-points, and some higher states. On the structure relaxed from parallel spins, this order lies 0.4 meV per Ba below them with the full k-points, and 0.4 below them with a finer mesh."]}}